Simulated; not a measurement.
{"formula": "ScIrAl5", "space_group": "P4/mmm", "property": "Bader charges", "method": {"name": "r²SCAN, with Bader's analysis of the density", "program": "our DFT code", "known_error": "In our tests on over 100 crystals, our DFT code's and VASP's mean charges of an element differed by 0.01 e in the median, and by about 0.3 e at most, in perchlorates, where our DFT code's match a calculation with all the electrons."}, "notes": ["Sites are numbered by element in the order of the structure's list, and are given only where an element's atoms differ by 0.05 e or more.", "A Bader charge is not an oxidation state: in a salt it's usually smaller, and in an alloy it also counts how the atoms share the space.", "Our own script averages the atoms' charges, and gives any maximum of the density on a bond between two like atoms of a non-metal or metalloid to those atoms.", "Electrons between the atoms, as in an electride, count as an atom's unless the density has a maximum there.", "The values leave out spin–orbit coupling."], "values": {"mean_charges_e": {"Sc": 1.34, "Ir": -5.19, "Al": 0.77}, "charges_of_unlike_sites_e": {"Al1": -0.73, "Al2": 1.15}, "mean_basin_volumes_Å3": {"Sc": 11.6, "Ir": 40.8, "Al": 13.3}}, "structure": {"cell": {"a": 4.214, "c": 6.706}, "sites": [["Sc", "1a", 0, 0, 0], ["Ir", "1b", 0, 0, 0.5], ["Al", "1c", 0.5, 0.5, 0], ["Al", "4i", 0, 0.5, 0.2978]], "relaxed_in": "r²SCAN", "starting_structure": "a calculated one from the Open Quantum Materials Database"}, "ground_state": {"method": "r²SCAN", "program": "our DFT code", "energy_above_hull_meV_per_atom": 7, "magnetic_order": "none"}, "run_times": {"this_property": ["Our DFT code, r²SCAN single point with Bader charges (7 atoms, 720 k-points): 14 s on 4 vCPUs (AMD EPYC)."]}}